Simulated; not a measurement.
{"formula": "Mg2FePtO6", "space_group": "R3", "property": "orbital make-up of the electronic states", "method": {"name": "r²SCAN+U (U = 2.5 eV on Fe), with Löwdin's projections of the states", "program": "our DFT code", "known_error": "In our tests on eleven compounds of Cr to Ni, VASP's U, which acts on other orbitals than our DFT code's, gave the d states 1 to 9 points more of the valence edge, in one made the lowest empty state another band's, and moved the d states' centre up by up to 0.4 eV and the anion's p down by up to 0.6 in the five where those were compared, while another choice of orbitals often changes a share by 10 to 60% of itself."}, "notes": ["Our DFT code projects the states on free atoms' orbitals, made orthogonal by Löwdin's method, and our own script averages over energy, so counts and shares are approximate.", "A shell's centre is the mean energy of the middle 80% of its filled states, over all its element's atoms, and its marks are the means around their 10% and 90% points. Its count includes its share of the bonds, so a formally empty shell has one too.", "What a shell has below the lowest energy that is counted, as in the 2s bands of N, O and F, is left out, so its count can be short.", "Energies are from the Fermi level, and states are counted down to −12 eV. A shell may have gaps between its marks, so its centre is a mean and needn't be a level. Weight in a distant band can pull a mark far out, and the centre too.", "The U lowers the filled states of the shell that it acts on and raises the empty ones, so these figures depend on its size.", "Densities of states are of both spins, and are converged to about 5%, except beside narrow peaks and in dips. Those at the Fermi level are averaged over about 0.1 eV, so beside a steep edge they take in its tail.", "The rest of the states lies in shells that aren't named, such as most elements' outer s, or in no orbital, as between the atoms. Most metals' empty p shells aren't projected on, so their neighbours' counts and shares take in part of that weight.", "These states are calculated without spin–orbit coupling, which would split Pt 5d.", "The remaining notes are on the crystal's structure and ground state.", "r²SCAN+U can choose the wrong magnetic order, or give one to a crystal that really has none."], "caution": "The crystal's structure or ground state is in some doubt; see the notes after the results.", "structure": {"cell": {"a": 5.125, "c": 13.794}, "sites": [["Mg", "3a", 0, 0, 0], ["Mg", "3a", 0, 0, 0.2838], ["Fe", "3a", 0, 0, 0.488], ["Pt", "3a", 0, 0, 0.7968], ["O", "9b", 0.0207, 0.6503, 0.0579], ["O", "9b", 0.0319, 0.3575, 0.5527]], "relaxed_in": "r²SCAN+U (U = 2.5 eV on Fe)", "starting_structure": "a calculated one, made by putting other elements into a structure from the Materials Project or the Crystallography Open Database and relaxing it with the learned potential PET-OMat"}, "values": {"filled_shells": {"Fe 3d": {"electrons_per_atom": 5.6, "centre_eV": -6.06, "lower_mark_eV": -7.3, "upper_mark_eV": -2.3}, "Pt 5d": {"electrons_per_atom": 7.4, "centre_eV": -4.14, "lower_mark_eV": -6.6, "upper_mark_eV": -0.4}, "O 2p": {"electrons_per_atom": 5.1, "centre_eV": -3.2, "lower_mark_eV": -6.3, "upper_mark_eV": -0.9}}, "states_at_the_fermi_level_per_eV_per_atom": 0.36, "mean_states_per_eV_per_atom_in_ranges_from_the_fermi_level": {"−1.5 to 0 eV": 0.49, "−0.3 to 0 eV": 0.43, "0 to 0.3 eV": 0.29, "0 to 1.5 eV": 0.066}, "shares_at_the_fermi_level_percent": {"O 2p": 65, "Pt 5d": 26, "Fe 3d": 7, "the rest": 3}, "states_at_the_fermi_level_per_eV_per_atom_of_its_element": {"Fe 3d": 0.24, "Pt 5d": 0.93, "O 2p": 0.39}}, "ground_state": {"method": "r²SCAN+U", "program": "our DFT code", "energy_above_hull_meV_per_atom": 59, "magnetic_order": "ferromagnetic"}, "notes_on_the_results": {"notes": ["Within 1.5 eV of the Fermi level the density of states, per eV and atom and averaged over about 0.1 eV, is highest (0.81) at −0.90 eV. It stays above half of that from −1.08 to −0.18 eV. Within 1.5 eV of the Fermi level it is lowest (0.000) at +1.35 eV.", "The remaining notes are on the crystal's structure and ground state.", "The Fe ions lie on a symmetry axis and, by a rough count from the net moment, may have their d level partly filled. Uniform strains that split it led to no clearly lower state, but no run started from a Jahn–Teller distortion that alternates from ion to ion. So r²SCAN+U could have missed a gap that needs such a distortion, or an order of the orbitals or charges.", "The electrons with a U may settle in several states, and this is the lowest that a search found in this cell.", "The crystal comes out as a metal with its U, which suits insulators: a U favours moments, and an order of charges or orbitals that would open a gap can be missed."]}, "run_times": {"this_property": ["Our DFT code, r²SCAN+U single point with density of states (10 atoms, 9×9×9 k-mesh, 16×16×16 k-mesh for the density of states, spin-polarised): 81 s on 16 vCPUs (AMD EPYC)."]}}